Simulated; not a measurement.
{"formula": "Zr4Co3Ru", "space_group": "Pmmm", "property": "plasma frequency and Fermi velocity", "method": {"name": "r²SCAN", "program": "The DFT code and BoltzTraP2 26.3.1", "known_error": "In our tests on 28 metals, its plasma frequencies missed the measured ones by 13% in the median and were mostly too high, most of all in the magnets Fe and FeSn, at 1.7 and 2.6 times the measured."}, "notes": ["BoltzTraP2 interpolated the bands from 1690 irreducible k-points. The sums over the Fermi surface are at 300 K, without spin–orbit coupling. The plasma frequency is Drude's, unscreened. All electrons are taken to have one mean free path λ, which isn't calculated. Correlations that make electrons heavier are left out.", "These are the figures of the magnetic order that is given, and can change much with that order.", "The remaining notes are on the crystal's structure and ground state.", "r²SCAN puts the magnetic metals Cr, Fe and Co too low in energy beside many of their compounds, so one that has been made can seem unstable, most of all where that element is among its competing phases.", "r²SCAN can give a metal moments that are too large, or that the real one lacks, and can choose the wrong order."], "structure": {"cell": {"a": 3.214, "b": 4.564, "c": 9.134}, "sites": [["Zr", "1a", 0, 0, 0], ["Zr", "1c", 0, 0, 0.5], ["Zr", "2r", 0, 0.5, 0.2471], ["Co", "1f", 0.5, 0.5, 0], ["Co", "2s", 0.5, 0, 0.2488], ["Ru", "1h", 0.5, 0.5, 0.5]], "relaxed_in": "r²SCAN", "starting_structure": "a calculated one from the Alexandria database"}, "values": {"plasma_frequency_eV": 4.47, "rms_fermi_velocity_1e5_m_per_s": 4.76, "resistivity_times_mean_free_path_1e-16_ohm_m2": 12.7, "lowest_plasma_frequency_eV": 4.21, "highest_plasma_frequency_eV": 4.66, "resistivity_times_mean_free_path_along_best_axis_1e-16_ohm_m2": 11.9, "resistivity_times_mean_free_path_along_worst_axis_1e-16_ohm_m2": 14.2, "spin_polarisation_of_current_percent": 15}, "ground_state": {"method": "r²SCAN", "program": "dft", "energy_above_hull_meV_per_atom": 8, "magnetic_order": "ferromagnetic"}, "notes_on_the_results": {"notes": ["The plasma frequency is 4.66 eV along a, 4.52 along b and 4.21 along c, with a root mean square of 4.47.", "The resistivity times λ is 11.9 × 10⁻¹⁶ Ω m² along a, 12.3 along b and 14.2 along c, with a harmonic mean of 12.7.", "The mean plasma frequency is 3.38 eV for the majority spin and 2.92 eV for the minority spin, which add in squares. In these sums the two spins have 0.44 and 0.12 states per eV and atom, with root-mean-square velocities of 4.07 and 6.73 × 10⁵ m/s. With one relaxation time, the current's spin polarisation is 15%, in favour of the majority spin."]}, "run_times": {"this_property": ["r²SCAN single point with band energies, 9 runs (8 atoms, 672 k-points, spin-polarised): from 11 s (bands at 112 k-points) to 30 s (bands at 632 k-points) on 16 vCPUs (AMD EPYC), summing to 3.6 min.", "BoltzTraP2, band interpolation and Boltzmann transport, 4 runs (8 atoms): from 12 s (15 bands, 112 irreducible k-points) to 33 s (16 bands, 1,690 irreducible k-points) on 4 vCPUs (AMD EPYC), summing to 74 s.", "Together these used 63 vCPU-minutes."]}}